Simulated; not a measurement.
{"formula": "Rb3U2NpSe6", "space_group": "C2/m", "property": "Bader charges", "method": {"name": "r²SCAN+rVV10, with Bader's analysis of the density", "program": "our DFT code", "known_error": "In our tests on over 100 crystals, our DFT code's and VASP's mean charges of an element differed by 0.01 e in the median, and by about 0.3 e at most, in perchlorates, where our DFT code's match a calculation with all the electrons."}, "notes": ["A Bader charge is not an oxidation state: in a salt it's usually smaller, and in an alloy it also counts how the atoms share the space.", "Our own script averages the atoms' charges, and gives any maximum of the density on a bond between two like atoms of a non-metal or metalloid to those atoms.", "The values leave out spin–orbit coupling.", "The remaining notes are on the crystal's structure and ground state.", "A partly filled 5f shell has several states in r²SCAN, and a calculation can end in one that is up to 0.1 eV per atom above the lowest, with another gap and another ranking of the magnetic orders.", "The ground state's moments on uranium and neptunium are the spins alone, without the orbital moments that spin–orbit coupling brings. The real moments on uranium and neptunium, and their order, may be quite different, or they may vanish.", "r²SCAN puts the filled 5f levels of uranium and neptunium too high and the empty ones too low, so the real gap may be much wider than r²SCAN's.", "The ground state's band edges weren't searched for again with spin–orbit coupling, so its gap with that may be too wide. The ground state's two gaps alone don't show whether spin–orbit coupling has inverted the bands.", "With spin–orbit coupling a gap in r²SCAN+rVV10 is usually too narrow, unless the bands are inverted, so it needn't be nearer the real one than the gap without.", "r²SCAN+rVV10 can choose the wrong magnetic order, or give one to a crystal that really has none."], "structure": {"cell": {"a": 7.5, "b": 12.975, "c": 8.297, "beta": 107.48}, "sites": [["Rb", "2a", 0, 0, 0], ["Rb", "4g", 0, 0.3335, 0], ["U", "4h", 0, 0.1668, 0.5], ["Np", "2d", 0, 0.5, 0.5], ["Se", "4i", 0.2338, 0, 0.7023], ["Se", "8j", 0.2344, 0.3336, 0.7026]], "relaxed_in": "r²SCAN+rVV10", "starting_structure": "a calculated one from the Alexandria database"}, "values": {"mean_charges_e": {"Rb": 0.79, "U": 1.84, "Np": 1.78, "Se": -1.3}, "mean_basin_volumes_Å3": {"Rb": 28.6, "U": 23.0, "Np": 22.7, "Se": 38.4}}, "ground_state": {"method": "r²SCAN+rVV10", "program": "our DFT code", "energy_above_hull_meV_per_atom": 0, "magnetic_order": "antiferromagnetic"}, "run_times": {"this_property": ["Our DFT code, r²SCAN+rVV10 single point with Bader charges (24 atoms, 60 k-points, spin-polarised): 86 min on 16 vCPUs (Intel Xeon)."]}}